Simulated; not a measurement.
{"formula": "ScInS3", "space_group": "Cmc2_1", "property": "orbital make-up of the electronic states", "method": {"name": "r²SCAN+rVV10, with Löwdin's projections of the states", "program": "our DFT code", "known_error": "In our tests on 61 crystals, our DFT code and VASP agreed within 0.05 eV on a centre and 1 point on a share nine times in ten, but another choice of orbitals often changes a share by 10 to 60% of itself, and typically moves a centre by 0.1 eV, or by 0.3 for an early metal's d and 0.7 for a metal's p."}, "notes": ["Our DFT code projects the states on free atoms' orbitals, made orthogonal by Löwdin's method, and our own script averages over energy, so counts and shares are approximate.", "A shell's centre is the mean energy of the middle 80% of its filled states, over all its element's atoms, and its marks are the means around their 10% and 90% points. Its count includes its share of the bonds, so a formally empty shell has one too.", "Energies are from the valence-band top, and states are counted down to −17 eV. A shell may have gaps between its marks, so its centre is a mean and needn't be a level. Weight in a distant band can pull a mark far out, and the centre too.", "The shares of the highest filled and the lowest empty state are means over any states that are degenerate with them. Those within 0.3 eV can differ, since a flatter band nearby can outweigh that state.", "The rest of the states lies in shells that aren't named, such as most elements' outer s, or in no orbital, as between the atoms. Most metals' empty p shells aren't projected on, so their neighbours' counts and shares take in part of that weight.", "The d shell of Sc is wide enough to take in part of the neighbours' states, so its weight in the filled states can be too high.", "These states are calculated without spin–orbit coupling, which would split In 5p.", "The remaining notes are on the crystal's structure and ground state.", "The gap in r²SCAN+rVV10 is typically 20 to 30% too narrow, by our tests."], "values": {"filled_shells": {"Sc 3d": {"electrons_per_atom": 1.5, "centre_eV": null, "lower_mark_eV": null, "upper_mark_eV": -1.1}, "In 5s": {"electrons_per_atom": 0.9, "centre_eV": -6.41, "lower_mark_eV": -12.7, "upper_mark_eV": -3.7}, "In 5p": {"electrons_per_atom": 1.5, "centre_eV": null, "lower_mark_eV": null, "upper_mark_eV": -1.7}, "S 3p": {"electrons_per_atom": 4.7, "centre_eV": -2.2, "lower_mark_eV": -4.3, "upper_mark_eV": -0.9}}, "shares_within_0.3_eV_of_the_valence_band_top_percent": {"S 3p": 94, "Sc 3d": 3, "In 5p": 1, "the rest": 2}, "shares_within_0.3_eV_of_the_conduction_band_bottom_percent": {"Sc 3d": 69, "In 5s": 13, "S 3p": 8, "In 5p": 3, "the rest": 8}, "shares_of_the_highest_filled_state_percent": {"S 3p": 97, "In 5p": 1, "the rest": 2}, "shares_of_the_lowest_empty_state_percent": {"Sc 3d": 61, "In 5s": 18, "S 3p": 12, "In 5p": 1, "the rest": 9}}, "structure": {"cell": {"a": 3.87, "b": 19.009, "c": 6.332}, "sites": [["Sc", "4a", 0, 0.1698, 0], ["In", "4a", 0, 0.3897, 0.0615], ["S", "4a", 0, 0.0602, 0.7466], ["S", "4a", 0, 0.2738, 0.2669], ["S", "4a", 0, 0.3924, 0.682]], "relaxed_in": "r²SCAN+rVV10", "starting_structure": "a calculated one from the Alexandria database"}, "ground_state": {"method": "r²SCAN+rVV10", "program": "our DFT code", "energy_above_hull_meV_per_atom": 52, "magnetic_order": "none"}, "notes_on_the_results": {"notes": ["Part of Sc 3d lies far down, among the s bands, which pull its lower mark down to −9.3 eV, and can pull its centre too, which comes out at −2.81 eV, so neither is given as a value.", "Part of In 5p lies far down, among the s bands, which pull its lower mark down to −12.3 eV, and can pull its centre too, which comes out at −5.82 eV, so neither is given as a value."]}, "run_times": {"this_property": ["Our DFT code, r²SCAN+rVV10 single point with density of states (10 atoms, 196 k-points, 2,025-point k-mesh for the density of states): 38 s on 16 vCPUs (AMD EPYC)."]}}